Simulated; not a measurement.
{"formula": "SrCa3O4", "space_group": "Pm-3m", "property": "point defect", "of": {"defect": "La on Sr's site"}, "method": {"name": "HSE06 supercell at one k-point, with the atoms held where r²SCAN left them after a search in PBEsol, and corrected for its size", "program": "VASP 6.6.1, with our DFT code for the band gap and the permittivities, and pydefect 0.10.1 for the correction"}, "notes": ["Charges from +1 to −1 were calculated, in a supercell of 64 atoms whose images lie 9.8 Å apart. There, at one mean-value k-point, away from Γ, VASP relaxed nine defect structures with PBEsol, and then, with r²SCAN, the best at each charge that the defect held. A relaxation stops, often at its first step in the second functional, once it is predicted to gain under 4 meV more in the first or 8 meV in the second, and that gain is counted. One that runs out of steps may have up to 50 meV left. The size correction (after Kumagai and Oba) uses a static permittivity of 18.2.", "Only the nearest neighbours are listed, so longer bonds may be left out.", "The remaining notes are on the crystal's structure and ground state.", "The gap in r²SCAN is typically 20 to 30% too narrow, by our tests."], "caution": "Some of these results are doubtful; see the notes after them.", "structure": {"cell": {"a": 4.901}, "sites": [["Sr", "1a", 0, 0, 0], ["Ca", "3c", 0, 0.5, 0.5], ["O", "1b", 0.5, 0.5, 0.5], ["O", "3d", 0.5, 0, 0]], "relaxed_in": "r²SCAN", "starting_structure": "a calculated one from the Materials Project"}, "values": {"host_band_gap_eV": 5.03, "stable_charges": [1, 0], "transition_levels": [{"charges": "+1/0", "above_valence_band_eV": 5.0, "below_conduction_band_eV": 0.03, "kind": "shallow donor"}]}, "ground_state": {"method": "r²SCAN", "program": "our DFT code", "energy_above_hull_meV_per_atom": 45, "magnetic_order": "none"}, "notes_on_the_results": {"notes": ["VASP then ran HSE06 on two of the defect's structures and on the perfect cell, with the atoms held. Those are the states that were stable in r²SCAN or might become so, with any other spin that lay lowest in PBEsol but that neither of the two could hold, and the hybrid hasn't tested any other charge. The valence-band top is the perfect cell's highest level, moved by r²SCAN's step from its k-point to the true top, and the gap of 5.0 eV is HSE06's by our DFT code.", "As the Fermi level rises through the gap, the defect's charge goes from +1 to 0. (+1/0) is shallow: no deeper state of its electron was found, and a hydrogen-like model with a calculated band mass of 0.69 free-electron masses binds it by roughly 0.028 eV. No negative state was found to be stable in the gap.", "Counting from the valence-band top, the study from r²SCAN's energies, in the same gap, has (+1/0) shallow, about 0.028 eV from the conduction-band bottom by a hydrogen-like model.", "At a charge of +1, it has 6 O at 2.40 Å, where Sr had 6 O at 2.45 Å.", "Where La has a partly filled d or f shell, its levels are less sure, since its structures and spins come from semilocal functionals, and a hybrid too can misplace such a shell. At a charge of −1 the extra electrons spread widely from each of the search's usual starting structures that settled in PBEsol, whose conduction band lies too low. So three distorted starting structures were relaxed again at a k-point where that band lies 1.17 eV higher. None gave a settled structure with those electrons localised in the gap. A DX centre isn't ruled out.", "A shallow level's depth isn't the hybrid's own, since the model takes its mass and permittivity from the study in r²SCAN. HSE06 often makes so wide a gap too narrow, by a few tenths of an eV or, in the widest, by over 2 eV, so levels may lie further from one edge or both than is given, and one just inside the true gap may be missed."], "on_the_method": {"known_error": "Twenty donors' levels were 0.13 eV from measured ones on average, but the eight deeper than 0.1 eV were 0.3 off and the worst 1.2."}}, "run_times": {"this_property": ["Our DFT code, r²SCAN single point (8 atoms, 5×5×5 k-mesh): 4 s on 4 vCPUs (Intel Xeon 6975P-C).", "Our DFT code, HSE06 single point (8 atoms, 54 k-points): 6 s on 16 vCPUs (Intel Xeon).", "Our DFT code, r²SCAN single point with band energies (8 atoms, 256 k-points, bands at 4 k-points): 6 s on 4 vCPUs (Intel Xeon 6975P-C).", "Our DFT code, r²SCAN DFPT Γ-point phonons, permittivity and Born charges with their ground state (8 atoms, 5×5×5 k-mesh, further k-points of its own for the field's response): 37 s on 4 vCPUs (Intel Xeon Platinum 8375C).", "pydefect, finite-size charge corrections, 10 runs: 2 to 3 s each on 4 vCPUs (AMD EPYC), summing to 27 s.", "Its runs, timed or not, include those on the perfect crystal, and the semilocal search for the defect's structures."]}}